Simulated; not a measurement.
{"step": "Ti(CH3CH(CH2)CH3)(N(CH3)2)2Cl* → Ti(N(CH3)2)2Cl* + CH3CH(CH2)CH3*", "abbreviations": {"CH3CH(CH2)CH3": "isobutyl, C4H9"}, "face": "Al₃Ti(110)", "about": "Part of a network of reactions for the thermal atomic layer deposition of Al3Ti on itself. The slab was cut from the crystal at rev-vdW-DF2's lattice (a = 3.833, c = 8.610 Å), and is 8.1 Å thick, with its lowest 57% of atoms held and Al outermost. In rev-vdW-DF2 it had the lowest surface energy of 23 endings of 9 low-index faces that aren't polar, each in its smallest cell, at chemical potentials midway between those of the film's equilibria with its two neighbouring solids. In rev-vdW-DF2's tests of this slab with Cl, CO and an adatom, a finer k-mesh than the energies' moved an energy of adsorption by up to 0.03 eV (1.9%), a wider cell (where the site was the same) by 0.007 eV (0.5%), and more held layers by 0.07 eV (4.5%), where the percentages are of those energies' mean size.", "method": "Plane-wave PAW DFT in our DFT code. rev-vdW-DF2 made the structures and vibrations, from starts that learned potentials proposed, and r²SCAN+rVV10, optB88-vdW and RPBE are single points on those structures. optB88-vdW is close kin to rev-vdW-DF2, so their agreement shows little, and RPBE has no dispersion, so it binds large fragments too weakly. A star marks what is adsorbed. Each fragment is alone in its cell on a clean face, where a film that grows is crowded and rough. Energies are electronic, with no zero-point energy unless they say so. The slab is Al88Ti24, with its lowest 64 atoms held, in a cell of 1.87 nm² by 27.5 Å, with a dipole correction. Its k-mesh is 2×2 shifted for structures and 2×2 shifted for energies, which are extrapolated from a Gaussian smearing of 0.2 eV. Each energy had a search for lower electronic states. rev-vdW-DF2's also tested for a magnet, and the other methods have spin only where it found one. Wavenumbers are with the slab held still, so by the reduced mass the stretch of a bond to one of its atoms is too low, by up to about half where that atom is much the lighter. Reactants and products are each at their lowest found, and apart, from runs that aren't among those timed here. Atoms count as bonded within 1.22 times the sum of their covalent radii plus 0.1 Å, and hollows of different stacking aren't told apart.", "search": "The learned potential PET-MAD began 18 scans and 40 guesses with the bonds half made, and refined the lowest, which it also tried at 24 other places. Another learned potential climbed from 32 copies of the lowest tops. DFT tried 3 of the lowest paths, and a lower one may exist. Moves between sites and conformers are taken to be faster than the step. One calculator jumped between all these structures, which is the likely cause of any warning on its trajectory's energy.", "known_errors": ["Against 15 barriers of small molecules on Ru, Rh, Ir and NiAl, derived from measurements (three are those of functionals that match molecular beams, one of them RPBE), the mean absolute error was 0.41 eV (46% of the mean size) in rev-vdW-DF2, 0.50 (55%) in r²SCAN+rVV10, 0.35 (39%) in optB88-vdW and 0.16 (18%) in RPBE. On average rev-vdW-DF2 put the 7 from the gas 0.56 eV (77%) too low, the 5 splittings on the surface 0.29 eV (31%) too low and the 3 recombinations 0.28 eV (22%) too high. In rev-vdW-DF2, 29 differences between them of over 0.2 eV (0.87 on average) were 58% off, and 86% had the right sign. So rev-vdW-DF2 missed our pass mark (0.2 eV and 25%, with differences under 50% off and 85% right in sign). RPBE met it. Trends between faces are barely tested. No measured case had a halogen, a precursor or a large ligand, or was on Mo or a silicide.", "In all 26 whole reactions that were checked against tabulated enthalpies (of metal halides, carbonyls and RuO₄), all four methods put the way from the gaseous precursor to the film too far uphill, by a mean 1.6 to 1.9 eV a molecule (47% to 57% of the mean size). Their spread doesn't show this error, and how it's shared among the steps is unknown.", "A random 162 steps were searched again on PET-MAD alone, about three times as hard and from another seed. In rev-vdW-DF2 its top was over 0.1 eV lower (about 14% of a typical barrier) in 24, and that much higher in 11. Only 10 of the lower ones were converged saddles that lead to the products, and those were at most 0.5 eV lower.", "As a test of the program alone, VASP made r²SCAN+rVV10 single points on the same structures for 1099 steps of smaller fragments without spin. Its barriers differed from our DFT code's by a mean 0.004 eV (0.6% of their mean size), and by at most 0.03."], "outcome": "The top is a saddle that was converged on DFT's forces, with a negative curvature along its mode. DFT relaxations from its two sides gave the structures before and after it. Those could stop at 0.05 eV/Å, so either may be a shelf and no true minimum.", "top_above_the_reactants_eV": {"rev-vdW-DF2": 0.55, "r²SCAN+rVV10": 0.58, "optB88-vdW": 0.53, "RPBE": 0.32, "range": "0.26 eV, 53% of their mean size (0.05 eV without RPBE)"}, "reaction_energy_eV": {"rev-vdW-DF2": -0.4, "r²SCAN+rVV10": -0.35, "optB88-vdW": -0.44, "RPBE": -0.95, "range": "0.60 eV, 112% of their mean size (0.09 eV without RPBE)", "signs": "agree"}, "rates": {"about": "By transition-state theory, at kT/h over the highest in free energy of the top and the two sides, with no tunnelling, diffusion or count of equivalent paths. Where two fragments meet, a constant is per site, and is to be multiplied by both coverages. The adsorbate's atoms vibrate harmonically on a rigid slab, with imaginary modes and those under 50 cm⁻¹ raised to that, which understates the entropy of what is loosely bound.", "°C": [200, 300, 400], "forward": {"rev-vdW-DF2_zero_point_change_to_the_top_eV": -0.06, "rev-vdW-DF2_prefactor_over_the_top_at_300_°C_per_s": "1.6e+13", "log10_rate_constant_per_s": {"rev-vdW-DF2": [7.9, 8.9, 9.5], "r²SCAN+rVV10": [7.6, 8.6, 9.3], "optB88-vdW": [8.1, 9.0, 9.7], "RPBE": [10.3, 10.9, 11.2], "range": [2.7, 2.3, 1.9], "range_without_RPBE": [0.5, 0.4, 0.4]}}, "backward": {"rev-vdW-DF2_zero_point_change_to_the_top_eV": 0.01, "rev-vdW-DF2_prefactor_over_the_top_at_300_°C_per_s": "1.3e+11", "log10_rate_constant_per_s": {"rev-vdW-DF2": [0.9, 2.6, 3.9], "r²SCAN+rVV10": [1.2, 2.9, 4.1], "optB88-vdW": [0.7, 2.5, 3.7], "RPBE": [-2.5, -0.2, 1.5], "range": [3.7, 3.1, 2.6], "range_without_RPBE": [0.5, 0.4, 0.4]}}}, "in_rev-vdW-DF2": {"apart": {"Ti(CH3CH(CH2)CH3)(N(CH3)2)2Cl*": "Ti to 4 Al and 1 Ti; C to 1 Al; N to 1 Al (×2); Cl to 1 Al", "Ti(N(CH3)2)2Cl*": "Ti to 4 Al and 1 Ti; N to 1 Al (×2)", "CH3CH(CH2)CH3*": "C to 1 Al"}, "along_the_path": {"before": {"eV_against_the_top_on_the_structures_mesh": -0.13, "parting_Ti1–C2_Å": 2.12, "bonded": "Ti to 2 Al and 1 Ti; N to 1 Al (×2)"}, "top": {"eV_against_the_top_on_the_structures_mesh": 0.0, "parting_Ti1–C2_Å": 2.51, "bonded": "Ti to 3 Al and 1 Ti; C to 1 Al; N to 1 Al (×2)"}, "after": {"eV_against_the_top_on_the_structures_mesh": -0.98, "parting_Ti1–C2_Å": 5.35, "bonded": "Ti to 4 Al and 1 Ti; C to 1 Al; N to 1 Al (×2)"}}, "at_the_top": {"bonds_to_the_slab_Å": {"Ti1–Al(s)": [2.87, 2.95, 3.04], "Ti1–Ti(s)": [3.13], "C2–Al(s)": [2.13], "N19–Al(s)": [1.98], "N28–Al(s)": [1.98]}, "own_bonds_Å": {"Ti1–C2": 2.51, "Ti1–H3": 2.04, "C2–C5": 1.55, "C5–C7": 1.52, "C5–C11": 1.53, "Ti1–N19": 2.1, "C15–N19": 1.47, "N19–C20": 1.48, "Ti1–N28": 2.18, "C24–N28": 1.48, "N28–C29": 1.48, "Ti1–Cl33": 2.4}, "bader_charge_e": -1.31, "bader_charges_e": {"Ti1": 1.53, "C2": -0.72, "C5": 0.08, "C7": 0.02, "C11": 0.02, "C15": 0.27, "N19": -1.35, "C20": 0.29, "C24": 0.28, "N28": -1.35, "C29": 0.29, "Cl33": -0.62}, "work_function_eV": {"clean": 4.31, "with_it": 4.1}, "d_band_centre_of_the_bonded_atoms_when_clean_eV": 1.23, "largest_move_of_a_slab_atom_Å": 0.3, "wavenumbers_cm-1": "88i 56 63 70 79 86 104 123 132 145 152 160 175 183 211 221 228 234 241 255 257 260 269 274 280 299 326 330 333 392 437 457 487 489 493 566 787 872 888 897 918 945 1007 1008 1016 1058 1060 1062 1073 1089 1112 1119 1142 1177 1187 1202 1255 1274 1299 1330 1346 1366 1370 1374 1399 1401 1407 1414 1422 1426 1429 1435 1437 1442 1445 1450 1452 1459 2706 2718 2872 2873 2873 2896 2898 2926 2927 2930 2948 2962 2970 2986 2990 2991 2994 2995 3001 3007 3021", "structure_Å": "Ti1 0.00 0.00 1.86; C2 1.29 -2.15 2.04; H3 1.21 -1.34 2.82; H4 2.25 -1.92 1.54; C5 1.53 -3.40 2.93; H6 1.91 -4.20 2.25; C7 0.28 -3.96 3.60; H8 0.54 -4.84 4.21; H9 -0.46 -4.28 2.86; H10 -0.18 -3.21 4.27; C11 2.65 -3.13 3.94; H12 2.33 -2.35 4.66; H13 2.90 -4.04 4.51; H14 3.56 -2.78 3.44; C15 -2.82 0.52 2.67; H16 -2.67 1.47 2.13; H17 -2.54 0.66 3.73; H18 -3.89 0.27 2.62; N19 -2.01 -0.55 2.06; C20 -2.33 -1.81 2.77; H21 -2.07 -1.73 3.84; H22 -1.78 -2.65 2.33; H23 -3.42 -2.02 2.67; C24 1.87 2.20 2.78; H25 2.58 1.46 2.35; H26 2.30 3.20 2.63; H27 1.79 1.99 3.86; N28 0.54 2.10 2.13; C29 -0.38 2.95 2.90; H30 -0.50 2.57 3.93; H31 -1.37 2.99 2.43; H32 0.01 3.99 2.94; Cl33 0.06 -0.05 4.26; Ti(s) 0.33 -0.02 -1.25; Al(s) -2.12 -0.81 0.10; Al(s) 0.21 -2.45 0.23; Al(s) 0.58 2.46 0.19"}}, "notes": ["Whatever has over nine atoms other than H is in a wider cell than the rest. Each energy is taken against its own cell's clean slab."], "run_times": ["a search for a fragment's poses with the learned potential PET-MAD (145 atoms): 1,615 s on 16 vCPUs (AMD EPYC).", "a search for a step's saddles with the learned potential PET-MAD (145 atoms): 3,450 s on 16 vCPUs (Intel Xeon).", "rev-vdW-DF2 search for a saddle and its ends in our DFT code, with the learned potential PET-MAD choosing the steps (145 atoms): 3,636 s on 16 vCPUs (AMD EPYC).", "rev-vdW-DF2 relaxation of a slab in our DFT code (112 atoms): 39 s on 16 vCPUs (AMD EPYC).", "rev-vdW-DF2 single point on a slab in our DFT code, with a search for lower electronic states, 3 runs (112 to 145 atoms): 21 to 444 s each on 16 vCPUs (AMD EPYC).", "r²SCAN+rVV10 single point on a slab in our DFT code, with a search for lower electronic states, 2 runs (112 to 145 atoms): 121 to 148 s each on 16 vCPUs (AMD EPYC).", "optB88-vdW single point on a slab in our DFT code, with a search for lower electronic states, 2 runs (112 to 145 atoms): 41 to 177 s each on 16 vCPUs (AMD EPYC, Intel Xeon).", "RPBE single point on a slab in our DFT code, with a search for lower electronic states, 2 runs (112 to 145 atoms): 27 to 34 s each on 16 vCPUs (AMD EPYC).", "searches for saddles and their ends with a learned potential, and not DFT (145 atoms): 16 s on one shared H100.", "rev-vdW-DF2 force constants of an adsorbate by finite differences in our DFT code, 6 runs (145 atoms): 1,180 to 3,956 s each on 16 vCPUs (AMD EPYC, Intel Xeon)."]}